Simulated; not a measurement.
{"formula": "C22H32NiO4P2S4", "space_group": "P-1", "property": "relaxed structure and formation energy", "method": {"name": "r²SCAN+rVV10", "program": "dft", "known_error": "On molecular and organic crystals with hydrogen in our tests, none with a Hubbard U, it put 14 formation energies 0.1 eV per atom below their measured enthalpies, and made volumes 5% too small, on average. Its competing phases and elements may have used any of our builds. Put on one zero, their energies agreed within 0.13 meV per atom in nine of ten, but about one magnetic run in fifty ended in another state."}, "notes": ["The hull is built from a list of measured and predicted phases of these elements, in the same method. Most of those were relaxed by a learned potential and then loosely by DFT, which in a few left the potential's cell as it was.", "In our tests the cohesive energies of 22 transition metals missed by 0.4 eV per atom on average, and a compound carries its elements' errors in proportion.", "The formation energy leaves out zero-point energy, which matters with so much hydrogen.", "The cohesive energy is relative to free atoms, and not to free molecules.", "An organic compound can lie far above the hull and still keep, since its bonds change only over high barriers.", "The groups are judged by their atoms' distances, and leave out bonds to metals.", "A label such as H1 counts that element's sites, in the structure's order.", "Our list of phases has no other structure of this formula, so none was compared."], "caution": "Some of these results are doubtful; see the notes after them.", "values": {"formation_energy_eV_per_atom": -0.247, "energy_above_hull_meV_per_atom": 132, "cohesive_energy_eV_per_atom": 4.56, "band_gap_eV": 1.74, "gap_is_direct": false, "least_direct_gap_eV": 1.75, "density_g_per_cm3": 1.57, "volume_Å3_per_atom": 9.94, "magnetic_order": "none", "covalent_groups_of_non_metals_per_formula_unit": {"C11H16O2PS2": 2}, "dimensions_of_bonding": 0, "is_polar": false, "nearest_neighbours_Å": {"H–C": 1.08, "C–O": 1.35, "C–C": 1.38, "P–O": 1.59, "P–S": 2.01, "Ni–S": 2.22}, "neighbours": {"Ni": "4 S (2 at 2.22 and 2 at 2.23 Å) [NiS₄ square]", "H1, H2, H3, H4, H5, H6, H7, H8, H9, H10, H11, H12, H13, H14, H15 and H16": "1 C at 1.08 to 1.10 Å", "C1": "2 C at 1.40 Å (119° apart) and 1 P at 1.79 Å", "C2, C3, C4 and C6": "1 H at 1.08 Å and 2 C at 1.38 to 1.40 Å (C–C–C 120 to 121°)", "C5": "1 O at 1.35 Å and 2 C at 1.40 Å", "C7": "2 H at 1.10 Å (109° apart), 1 O at 1.44 Å and 1 C at 1.51 Å (O–C–C 108°)", "C8, C9 and C10": "3 H at 1.09 Å and 1 C at 1.51 Å", "C11": "1 H at 1.10 Å, 1 O at 1.48 Å and 2 C at 1.51 Å", "P": "1 O at 1.59 Å, 1 C at 1.79 Å (O–P–C 101°) and 2 S at 2.01 Å", "O1": "2 C at 1.35 and 1.44 Å (118° apart)", "O2": "1 C at 1.48 Å and 1 P at 1.59 Å (C–O–P 122°)", "S1 and S2": "1 P at 2.01 Å and 1 Ni at 2.22 to 2.23 Å (P–S–Ni 83°)"}, "lowest_mixture_of_other_formulas": [{"formula": "CH4", "space_group": "I-43m", "share_of_atoms": 0.558, "formation_energy_eV_per_atom": -0.258, "structure_is_from": "the Materials Project"}, {"formula": "C", "share_of_atoms": 0.227}, {"formula": "H3PO4", "space_group": "P2_1/c", "share_of_atoms": 0.123, "formation_energy_eV_per_atom": -1.641, "structure_is_from": "the Materials Project"}, {"formula": "NiPS3", "space_group": "C2/m", "share_of_atoms": 0.046, "formation_energy_eV_per_atom": -0.428, "structure_is_from": "the Materials Project"}, {"formula": "P2S7", "space_group": "P-1", "share_of_atoms": 0.028, "formation_energy_eV_per_atom": -0.174, "structure_is_from": "the Materials Project"}, {"formula": "NiS2", "space_group": "Pa-3", "share_of_atoms": 0.018, "formation_energy_eV_per_atom": -0.46, "structure_is_from": "the Materials Project"}], "energy_above_that_mixture_meV_per_atom": 132}, "structure": {"cell": {"a": 7.776, "b": 8.308, "c": 11.043, "alpha": 111.63, "beta": 100.78, "gamma": 92.73}, "sites": [["Ni", "1a", 0, 0, 0], ["H", "2i", 0.1034, 0.4675, 0.8375], ["H", "2i", 0.0872, 0.4346, 0.3174], ["H", "2i", 0.1191, 0.0644, 0.3997], ["H", "2i", 0.1515, 0.4396, 0.5231], ["H", "2i", 0.2284, 0.71, 0.0371], ["H", "2i", 0.3146, 0.9654, 0.5561], ["H", "2i", 0.3364, 0.3876, 0.4489], ["H", "2i", 0.3505, 0.5649, 0.749], ["H", "2i", 0.3077, 0.0355, 0.1571], ["H", "2i", 0.3465, 0.6677, 0.1726], ["H", "2i", 0.3794, 0.3449, 0.6643], ["H", "2i", 0.4162, 0.9994, 0.2988], ["H", "2i", 0.3963, 0.5714, 1.0128], ["H", "2i", 0.469, 0.8744, 0.7675], ["H", "2i", 0.4881, 0.1399, 0.975], ["H", "2i", 0.4629, 0.4847, 0.3215], ["C", "2i", 0.0086, 0.1943, 0.7276], ["C", "2i", -0.0145, 0.6286, 0.2498], ["C", "2i", 0.0942, 0.5725, 0.3369], ["C", "2i", 0.1127, 0.9267, 0.3822], ["C", "2i", 0.2118, 0.6949, 0.4486], ["C", "2i", 0.2226, 0.8721, 0.4694], ["C", "2i", 0.2925, 0.4773, 0.5351], ["C", "2i", 0.3582, 0.6887, 0.0823], ["C", "2i", 0.3965, 0.476, 0.6642], ["C", "2i", 0.434, 0.0128, 0.207], ["C", "2i", 0.5114, 0.1525, 0.8839], ["P", "2i", 0.1583, 0.1317, 0.8412], ["O", "2i", 0.3186, 0.6526, 0.5404], ["O", "2i", 0.3419, 0.1818, 0.8127], ["S", "2i", 0.1062, 0.8813, 0.8179], ["S", "2i", 0.1421, 0.2564, 0.0323]], "relaxed_in": "r²SCAN+rVV10", "before_relaxation": {"source": "a measured one from the Crystallography Open Database", "space_group": "P-1", "cell": {"a": 7.889, "b": 8.418, "c": 11.482, "alpha": 109.53, "beta": 101.96, "gamma": 93.91}, "sites": [["Ni", "1a", 0, 0, 0], ["H", "2i", 0.0664, 0.4551, 0.8366], ["H", "2i", 0.1024, 0.4477, 0.3099], ["H", "2i", 0.1063, 0.031, 0.3996], ["H", "2i", 0.157, 0.4166, 0.5079], ["H", "2i", 0.2681, 0.7189, 0.0211], ["H", "2i", 0.2773, 0.9353, 0.5455], ["H", "2i", 0.3304, 0.3927, 0.4548], ["H", "2i", 0.3347, 0.5266, 0.72], ["H", "2i", 0.3372, 0.0289, 0.1695], ["H", "2i", 0.3666, 0.6553, 0.1302], ["H", "2i", 0.3701, 0.3379, 0.6482], ["H", "2i", 0.4242, 0.9657, 0.2819], ["H", "2i", 0.4275, 0.6137, 0.9999], ["H", "2i", 0.4642, 0.8971, 0.7519], ["H", "2i", 0.4693, 0.1009, 0.9498], ["H", "2i", 0.4937, 0.5008, 0.3338], ["C", "2i", 0.0013, 0.2025, 0.732], ["C", "2i", 0.0018, 0.6248, 0.2422], ["C", "2i", 0.1023, 0.5665, 0.3289], ["C", "2i", 0.104, 0.912, 0.3815], ["C", "2i", 0.2026, 0.6821, 0.4433], ["C", "2i", 0.2053, 0.8553, 0.4682], ["C", "2i", 0.2824, 0.4619, 0.5253], ["C", "2i", 0.3815, 0.6983, 0.0629], ["C", "2i", 0.3822, 0.4559, 0.651], ["C", "2i", 0.4459, 0.0017, 0.2128], ["C", "2i", 0.4927, 0.1387, 0.8801], ["P", "2i", 0.146, 0.1337, 0.8415], ["O", "2i", 0.3026, 0.6379, 0.5364], ["O", "2i", 0.3274, 0.1747, 0.8114], ["S", "2i", 0.0814, 0.8885, 0.8181], ["S", "2i", 0.141, 0.2527, 0.0236]]}}, "measured": ["Measured at 173 K: a = 7.889 Å, b = 8.418 Å, c = 11.482 Å, α = 109.53°, β = 101.96° and γ = 93.91° (Acta Crystallographica E, 2012; COD 2236811). The relaxed volume is 7.0% smaller. In the measured cell, the relaxed fractional coordinates put the farthest atom 0.52 Å from its measured place."], "notes_on_the_results": {"notes": ["DFT reaches this structure both by itself and after a learned potential has taken the relaxation's first steps. No distortion of lower symmetry was looked for, except any that an order of spins or orbitals brings, so the crystal may be unstable against one.", "Its volume ends 7% smaller than in the measured structure from which it began. The calculation leaves out thermal and zero-point expansion.", "Through its 4 S, Ni shares edges with 2 P. Through its 1 O and 2 S, P shares an edge with 1 Ni. That count leaves out C.", "The strongest bonds, judged by their lengths, form separate NiH₃₂C₂₂P₂O₄S₄ groups, and the shortest contact between those is H–H at 2.05 Å. Between atoms other than H it is C–C at 3.30 Å.", "The formation energy is relative to ferromagnetic fcc Ni, H₂ molecules, graphite, black P (measured enthalpies usually start from red P or else from white P, which lies higher), O₂ molecules and orthorhombic S₈.", "No moments survive from a start with parallel spins.", "The band gap is indirect, from the zone-boundary point k = (0.5, −0.5, 0) to the zone-boundary point k = (0.5, 0, −0.5). The least direct gap lies at the zone-boundary point k = (0.5, 0, −0.5). Here k is in the reciprocal axes of the conventional cell.", "In our tests on crystals of molecules, so narrow a gap in r²SCAN+rVV10 was typically 40 to 50% narrower than HSE06's."]}, "run_times": {"relaxation_and_ground_state": ["The learned potential PET-OMat, first guess at the structure, which DFT may not use (65 atoms): 50 s on 4 vCPUs (AMD EPYC).", "r²SCAN+rVV10 single point, 2 runs (65 atoms, 18 k-points, spin-polarised): 18 s each on 16 vCPUs (AMD EPYC).", "r²SCAN+rVV10 relaxation, 5 runs (65 atoms): from 12 s (18 k-points, 2 steps) to 39 s (18 k-points, 16 steps) on 16 vCPUs (AMD EPYC), summing to 2.3 min.", "r²SCAN+rVV10 single point with band energies, 2 runs (65 atoms, 18 k-points): 18 s (bands at 52 k-points) and 24 s (bands at 80 k-points) on 16 vCPUs (AMD EPYC).", "Together these used 61 vCPU-minutes."]}}